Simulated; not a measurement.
{"formula": "CoIrSi", "space_group": "P4/nmm", "property": "magnetic ground state among collinear orders", "method": {"name": "r²SCAN", "program": "dft", "known_error": "On metals of V to Ni other than oxides and halides in our tests, it told rightly whether a magnet has a net moment or is an antiferromagnet in 82 of 96, made strong magnets' net moments 14% too large on average, and gave moments to 13 of 22 that have no magnetic order. Its competing phases and elements may have used any of our builds. Put on one zero, their energies agreed within 0.13 meV per atom in nine of ten, but about one magnetic run in fifty ended in another state."}, "notes": ["The moments are spins alone, and a site's is that within a sphere whose radius is about 0.4 of its atom's shortest bond.", "The values with spin–orbit coupling rest on a further run, with no atom moved and the spins started along c. All the others leave it out.", "Moments that are too large can reverse the polarisation's sign, as they do in iron.", "r²SCAN puts the magnetic metals Cr, Fe and Co too low in energy beside many of their compounds, so one that has been made can seem unstable, most of all where that element is among its competing phases.", "In our tests r²SCAN made most magnetic metals' net moments too large, a few by over half. A weak moment can be several times too large, and even a large one may not be real."], "caution": "Some of these results are doubtful; see the notes after them.", "structure": {"origin_choice": 2, "cell": {"a": 3.569, "c": 5.835}, "sites": [["Co", "2a", 0.75, 0.25, 0], ["Ir", "2c", 0.25, 0.25, 0.3458], ["Si", "2c", 0.25, 0.25, 0.7463]], "relaxed_in": "r²SCAN", "starting_structure": "a calculated one from the Alexandria database"}, "values": {"magnetic_order": "ferromagnetic", "kind_of_order_is_decided_in_this_method": true, "net_moment_μB_per_formula_unit": 1.7, "magnetisation_T": 0.53, "site_moments_μB": {"Co": 1.4, "Ir": 0.39, "Si": -0.05}, "spin_polarisation_at_fermi_level_percent": -68, "with_spin_orbit": {"sizes_of_spin_moments_μB": {"Co": 1.39, "Ir": 0.38}, "net_spin_moment_μB_per_formula_unit": 1.68}, "without_it_on_the_same_k_points": {"sizes_of_spin_moments_μB": {"Co": 1.42, "Ir": 0.4}, "net_spin_moment_μB_per_formula_unit": 1.73}, "list_of_orders": [{"order": "parallel spins", "energy_meV_per_magnetic_atom": 0}, {"order": "spins opposed in none of the Co–Co pairs at 2.52 Å, none at 3.57 Å and all at 5.83 Å", "energy_meV_per_magnetic_atom": 8.3}, {"order": "spins opposed in 1/4 of the Co–Co pairs at 2.52 Å, half at 3.57 Å and none at 5.83 Å", "energy_meV_per_magnetic_atom": 34}, {"order": "spins opposed in half of the Co–Co pairs at 2.52 Å, half at 3.57 Å and all at 5.83 Å (1.1 μB on Co)", "energy_meV_per_magnetic_atom": 68}]}, "ground_state": {"method": "r²SCAN", "program": "dft", "energy_above_hull_meV_per_atom": 115}, "notes_on_the_results": {"notes": ["By their coarse meshes of k-points, the list's energies can be several meV off.", "The polarisation is averaged over about 0.1 eV, and is negative since it favours the minority spin.", "Another structure of this formula, one built by analogy with a form of MnIrSi, in space group Pnma, lies 83 meV per atom below the crystal.", "This is the lowest state found from 11 collinear starts. The list's distances and energies, per Co, are from rougher runs with fewer k-points, on the structure relaxed from parallel spins. With the two compared states relaxed and with the full k-points, the best other state lies 9.7 meV per Co higher. The list leaves out further states, from +69 up."]}}